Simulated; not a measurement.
{"formula": "ZnSiP2", "space_group": "I-42d", "property": "the electronic permittivity and Born charges in a chosen functional, on the same structure", "method": {"name": "the electrons' response, starting from the crystal as relaxed in r²SCAN", "program": "our DFT code", "settings": {"functional": "r2scan"}, "run_in": "r²SCAN", "as_run": ["Our DFT code calculated the response to a field by perturbation theory in r²SCAN, on the structure from r²SCAN."], "by_quantity": ["birefringence: r²SCAN, on the structure from r²SCAN, of the electrons alone, at long wavelengths; in size", "electronic permittivity: r²SCAN, on the structure from r²SCAN", "refractive index: r²SCAN, on the structure from r²SCAN, of the electrons alone, at long wavelengths"], "in_general": "Perturbation theory in the chosen functional, with no U, gives the electrons' response to a uniform field, with local fields and exchange and correlation. The structure and magnetic order stay the ground state's, so a difference between functionals is the electrons' alone. Against about 20 crystals' measurements, the mean permittivity in PBEsol was typically 10% high, in r²SCAN 4% high and in HSE06 2% off, more at narrow gaps. Our DFT code, or in a repeat VASP, gives the permittivity and the Born charges, and our own scripts impose the crystal's symmetry and the charges' sum rule, and take square roots for the indices."}, "notes": ["Our DFT code calculated the response to a field by perturbation theory in r²SCAN, on the structure from r²SCAN."], "values": {"electronic_permittivity_in_r²SCAN": 9.49, "refractive_index_in_r²SCAN": 3.081, "birefringence_in_r²SCAN": 0.016}, "structure": {"cell": {"a": 5.377, "c": 10.466}, "sites": [["Zn", "4a", 0, 0, 0], ["Si", "4b", 0, 0, 0.5], ["P", "8d", 0.2668, 0.25, 0.125]], "relaxed_in": "r²SCAN", "starting_structure": "a calculated one from the Open Quantum Materials Database"}, "notes_on_the_results": {"notes": ["Electronic permittivity ε∞, with the ions held: 9.46 in the plane of a and b and 9.56 along c, with a mean of 9.49. Well below the gap and above the vibrations, the mean gives a refractive index of 3.081, and the birefringence is 0.016, with the higher index for a field along c.", "Born charges in e, as means over directions: Zn +1.63, Si +2.19, P −1.91 (principal values −2.11, −1.86 and −1.77)."]}, "run_times": {"this_calculation": ["Our DFT code, r²SCAN single point (8 atoms, 5×5×5 k-mesh): 7 s on 4 vCPUs (AMD EPYC).", "Our DFT code, r²SCAN DFPT permittivity and Born charges with their ground state (8 atoms, 5×5×5 k-mesh, 6×6×6 k-mesh for the field's response in a reduced basis): 85 s on 16 vCPUs (Intel Xeon).", "Together these used 23 vCPU-minutes."]}}